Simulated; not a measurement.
{"material": "amorphous SiO₂/largely crystalline HfO₂ with an oxide layer of 75% Na and 25% Ti", "family": "dipole layers between amorphous silica and largely crystalline hafnia", "design": {"dopant": "Ti", "codopant": "Na", "share": 75}, "added_cations_1e14_per_cm2": {"Na": 5.44, "Ti": 1.81}, "method": "Learned potentials made this structure. NEP89 quenched the two films, and PET-MAD relaxed them, and then, with every mass set to 25 u, melted the middle of the stack at 5000 K, held it at 3200 K for 4.5 ps, cooled it to 1400 K in 9 ps and then to 100 K, and relaxed it. r²SCAN at 500 eV (PAW, Γ point, dipole correction) then relaxed it for up to 12 steps, towards 0.12 eV/Å. Atoms tagged 0 stayed where the potentials put them, and those tagged 2 moved as one body. The undoped stacks' and crystalline oxides' values were calculated beforehand in the DFT code, with the same PAW files. A threshold shift is the vacuum step of a blank, which is the same stack with a layer of HfO₂, less this stack's.", "check_against_measurements": "This method missed its check: for six elements, differences between mean shifts were 0.32 V off, where 0.25 was allowed and predicting no change gives 0.44. That supports a large change's direction, and not its size. The other quantities are unchecked. No measured shift was compared for Na. Measured with Ti alone, in other stacks: about +0.25 V for 1 nm of its oxide (Maeng et al., Applied Physics Letters 96, 082905, 2010).", "limits": "There is no silicon channel, gate metal or fixed charge, and the layer was put at the interface by hand. The potentials have no explicit long-range electrostatics. PET-MAD's energies favour large dipoles more than r²SCAN's do, so it probably exaggerates differences between layers. The slab's free faces can set its gap. The melt's height is fixed by an assumed volume for each oxide, which the added thickness mostly repeats.", "note": "This is one small glass. Its step scatters from glass to glass by 0.6 to 1.2 V, depending on the layer, so only the mean of many is a prediction. A state's shares are as the DFT code divides it among the atoms, and another division would give other shares.", "zero_of_the_shifts": "The blank only adds HfO₂ to HfO₂, which should shift nothing, yet its vacuum step lies 0.26 ± 0.05 V from that of the stack with no layer, for an unknown cause. So the zero of these shifts is unsure by about that much, and those from the blank were mostly more negative than the measured ones.", "threshold_shift_of_all_cells_V": {"mean": -1.309, "standard_error": 0.075, "cells": 128, "mean_from_the_stack_with_no_layer": -1.045}, "r2SCAN": {"vacuum_step_hafnia_less_silica_eV": 0.88, "slab_gap_eV": 2.897, "highest_filled_state_shares": {"O": 0.92, "Si": 0.0, "Hf": 0.06, "Na": 0.02, "Ti": 0.0}, "lowest_empty_state_shares": {"O": 0.19, "Si": 0.01, "Hf": 0.02, "Na": 0.0, "Ti": 0.78}, "threshold_shift_V": -2.502, "largest_force_left_eV_per_angstrom": 0.388, "dopants": {"Na": {"effective_coordination_number": 3.66, "oxygen_bond_angstrom": 2.298, "share_of_its_oxygens_on_Si": 0.63, "share_of_its_oxygens_on_Hf": 0.26}, "Ti": {"effective_coordination_number": 3.56, "oxygen_bond_angstrom": 1.831, "share_of_its_oxygens_on_Si": 0.38, "share_of_its_oxygens_on_Hf": 0.38}}, "Si_O_Si_bridges": 46, "oxygens_on_one_Si": 5, "O_O_bonds": 0}, "structure_from_the_learned_potentials": {"cell_angstrom": [10.5, 10.5, 28.0], "elements": "O Si O Si O O O Si Si Si Si O O O O O O O Si O O O O O O O O Si Si O O O Si Si Si Si O O O O O Si O Si Si O O Si O O O Si Si Si O O Si O O O O O O O O O O Si Si O O Si O O O O Hf O Hf O Hf O O O O O O O Hf O O O O Hf O Hf Hf Hf Hf Hf O O O O O O O O Hf Hf O O O O O O O O Hf Hf O O Hf O Hf O O Hf O Hf O Hf O O Hf O Hf O Hf Hf O Hf O O Na O O O Ti O O Na O O Ti Na Na Na Na", "tags": "111000110111011110001100110111010010110011110001111000000001000001000001122112111111121221121221221122221211112111222112122222222112112122121122111111111111111", "positions_angstrom": [[8.01, 4.874, 12.08], [2.436, 1.422, 12.298], [6.43, 2.715, 9.531], [8.991, 2.382, 6.298], [5.299, 9.043, 7.197], [9.316, 6.219, 5.212], [9.918, 10.002, 14.712], [7.773, 0.204, 11.709], [4.609, 7.704, 7.78], [1.807, 4.424, 11.461], [5.573, 2.359, 10.862], [2.027, 0.848, 10.728], [9.418, 9.768, 7.559], [1.149, 0.935, 13.191], [6.902, 5.596, 9.469], [2.407, 5.754, 12.046], [4.309, 5.156, 9.499], [3.86, 3.095, 8.085], [1.38, 1.75, 6.657], [6.755, 5.609, 5.204], [2.277, 3.052, 12.207], [4.878, 7.587, 9.4], [10.026, 8.776, 5.211], [5.055, 3.831, 5.946], [6.133, 5.338, 13.966], [8.38, 1.079, 10.153], [8.08, 2.36, 7.652], [5.488, 6.14, 9.947], [9.393, 5.353, 11.395], [9.629, 6.928, 11.723], [10.437, 7.407, 7.41], [4.054, 2.09, 10.34], [5.292, 5.45, 5.878], [2.692, 6.386, 6.229], [2.944, 1.25, 9.41], [8.342, 5.941, 8.838], [5.661, 6.2, 11.557], [9.448, 5.284, 9.767], [0.071, 2.704, 6.57], [8.96, 0.892, 5.594], [2.008, 4.164, 9.795], [10.316, 0.032, 13.244], [0.14, 4.394, 11.779], [9.692, 8.485, 11.23], [9.948, 10.167, 6.061], [8.339, 5.241, 7.397], [8.464, 3.611, 5.379], [7.451, 1.595, 8.943], [8.283, 9.218, 11.055], [0.153, 9.176, 12.338], [2.757, 9.933, 19.013], [4.161, 2.634, 6.563], [5.199, 0.071, 7.712], [8.218, 5.172, 5.778], [0.951, 0.298, 6.059], [2.693, 2.35, 5.892], [10.4, 7.28, 5.779], [2.547, 5.174, 7.322], [3.906, 0.121, 8.69], [10.432, 8.554, 9.775], [8.208, 7.57, 8.679], [5.4, 6.366, 7.245], [3.919, 6.022, 5.195], [6.625, 0.3, 8.42], [1.715, 1.569, 8.22], [4.609, 8.721, 13.161], [4.995, 1.237, 6.586], [9.597, 8.398, 8.409], [3.162, 4.442, 8.65], [3.12, 7.67, 7.123], [1.366, 6.71, 5.377], [6.372, 4.957, 12.467], [9.14, 0.855, 12.474], [1.766, 9.893, 22.801], [1.767, 6.395, 22.805], [0.049, 2.947, 19.162], [1.321, 2.858, 17.601], [1.765, 2.893, 22.802], [6.464, 6.371, 17.48], [7.775, 4.669, 17.044], [3.909, 1.161, 18.69], [5.724, 10.097, 15.31], [2.767, 2.875, 19.035], [2.849, 6.366, 18.74], [5.224, 1.373, 17.204], [4.172, 4.645, 20.792], [3.8, 0.942, 12.956], [9.421, 4.651, 20.79], [2.917, 8.144, 22.377], [10.374, 8.255, 16.994], [0.05, 9.834, 19.132], [9.425, 8.143, 20.792], [0.005, 4.534, 17.1], [2.914, 1.144, 22.374], [6.692, 1.146, 20.988], [1.358, 9.965, 17.569], [0.331, 9.893, 21.272], [5.582, 6.395, 21.276], [3.868, 8.156, 18.64], [9.147, 8.167, 18.688], [9.418, 1.15, 20.789], [1.446, 4.645, 20.987], [9.458, 9.897, 22.74], [9.456, 2.898, 22.741], [1.566, 6.263, 15.271], [9.459, 6.395, 22.747], [5.276, 9.946, 19.005], [7.092, 9.936, 13.042], [1.419, 6.284, 17.136], [9.199, 4.7, 18.634], [6.696, 4.646, 20.986], [0.022, 6.421, 19.03], [2.475, 1.147, 17.147], [9.134, 7.15, 14.501], [4.168, 1.145, 20.791], [7.018, 6.395, 22.804], [4.208, 9.896, 22.749], [8.013, 9.855, 18.71], [6.574, 2.949, 17.551], [8.163, 1.146, 22.373], [0.009, 1.166, 17.243], [4.208, 6.392, 22.745], [8.168, 8.144, 22.376], [1.451, 8.144, 20.986], [2.914, 4.643, 22.375], [7.015, 2.897, 22.803], [6.698, 8.143, 20.987], [5.578, 2.896, 21.275], [7.017, 9.894, 22.802], [9.071, 1.134, 18.627], [7.695, 1.255, 17.06], [5.579, 9.894, 21.276], [8.041, 2.938, 18.938], [7.986, 6.489, 18.802], [0.329, 2.895, 21.272], [5.34, 6.343, 19.153], [8.166, 4.646, 22.375], [1.443, 1.144, 20.985], [6.37, 10.059, 17.173], [0.331, 6.396, 21.276], [5.33, 2.952, 19.168], [3.893, 4.624, 18.664], [4.173, 8.15, 20.794], [4.205, 2.894, 22.744], [0.889, 7.042, 13.396], [2.402, 8.267, 17.167], [6.257, 1.028, 11.53], [2.534, 4.453, 17.094], [9.192, 8.481, 15.531], [7.756, 8.222, 16.721], [5.284, 4.672, 17.161], [9.146, 4.974, 15.179], [5.289, 8.04, 17.207], [5.662, 3.593, 11.904], [5.276, 10.245, 13.529], [6.628, 7.644, 13.527], [3.595, 7.592, 11.631], [10.361, 1.984, 10.602], [3.528, 5.311, 14.427]]}, "structure_after_r2SCAN": {"cell_angstrom": [10.5, 10.5, 28.0], "elements": "O Si O Si O O O Si Si Si Si O O O O O O O Si O O O O O O O O Si Si O O O Si Si Si Si O O O O O Si O Si Si O O Si O O O Si Si Si O O Si O O O O O O O O O O Si Si O O Si O O O O Hf O Hf O Hf O O O O O O O Hf O O O O Hf O Hf Hf Hf Hf Hf O O O O O O O O Hf Hf O O O O O O O O Hf Hf O O Hf O Hf O O Hf O Hf O Hf O O Hf O Hf O Hf Hf O Hf O O Na O O O Ti O O Na O O Ti Na Na Na Na", "tags": "111000110111011110001100110111010010110011110001111000000001000001000001122112111111121221121221221122221211112111222112122222222112112122121122111111111111111", "positions_angstrom": [[8.006, 4.878, 11.962], [2.539, 1.569, 12.218], [6.486, 2.69, 9.591], [8.991, 2.382, 6.298], [5.299, 9.043, 7.197], [9.316, 6.219, 5.212], [10.002, 10.525, 14.75], [7.969, 0.376, 11.816], [4.609, 7.704, 7.78], [1.8, 4.534, 11.42], [5.599, 2.346, 10.911], [2.044, 0.961, 10.694], [9.418, 9.768, 7.559], [1.404, 0.959, 13.199], [6.898, 5.607, 9.464], [2.333, 5.918, 11.923], [4.321, 5.142, 9.483], [3.86, 3.095, 8.085], [1.38, 1.75, 6.657], [6.755, 5.609, 5.204], [2.305, 3.181, 12.156], [4.884, 7.591, 9.391], [10.026, 8.776, 5.211], [5.055, 3.831, 5.946], [6.304, 5.378, 13.937], [8.44, 1.069, 10.128], [8.08, 2.36, 7.652], [5.476, 6.146, 9.945], [9.396, 5.4, 11.362], [9.545, 6.994, 11.717], [10.437, 7.407, 7.41], [4.122, 2.1, 10.281], [5.292, 5.45, 5.878], [2.692, 6.386, 6.229], [2.975, 1.283, 9.384], [8.342, 5.941, 8.838], [5.653, 6.209, 11.553], [9.496, 5.337, 9.735], [0.071, 2.704, 6.57], [8.96, 0.892, 5.594], [1.986, 4.187, 9.762], [10.485, 0.218, 13.252], [0.147, 4.472, 11.764], [9.668, 8.58, 11.299], [9.948, 10.167, 6.061], [8.339, 5.241, 7.397], [8.464, 3.611, 5.379], [7.474, 1.579, 8.951], [8.221, 9.285, 11.257], [0.142, 9.271, 12.394], [1.89, 11.036, 18.728], [4.161, 2.634, 6.563], [5.199, 0.071, 7.712], [8.218, 5.172, 5.778], [0.951, 0.298, 6.059], [2.693, 2.35, 5.892], [10.4, 7.28, 5.779], [2.547, 5.174, 7.322], [3.906, 0.121, 8.69], [10.351, 8.638, 9.812], [8.208, 7.57, 8.679], [5.4, 6.366, 7.245], [3.919, 6.022, 5.195], [6.625, 0.3, 8.42], [1.715, 1.569, 8.22], [4.97, 8.988, 13.119], [4.995, 1.237, 6.586], [9.597, 8.398, 8.409], [3.162, 4.442, 8.65], [3.12, 7.67, 7.123], [1.366, 6.71, 5.377], [6.395, 4.96, 12.446], [9.418, 1.053, 12.322], [0.889, 10.979, 22.578], [0.89, 7.481, 22.582], [-0.816, 4.02, 18.925], [0.486, 3.932, 17.396], [0.887, 3.978, 22.578], [5.692, 7.476, 17.335], [6.941, 5.761, 16.917], [3.041, 2.231, 18.459], [5.449, 10.985, 15.116], [1.904, 3.935, 18.846], [1.996, 7.447, 18.456], [4.414, 2.362, 16.977], [3.294, 5.731, 20.568], [3.988, 1.18, 12.705], [8.544, 5.737, 20.567], [2.04, 9.23, 22.154], [9.59, 9.138, 16.768], [-0.794, 10.908, 18.838], [8.547, 9.229, 20.569], [-0.786, 5.66, 16.866], [2.036, 2.229, 22.151], [5.815, 2.232, 20.765], [0.498, 11.034, 17.226], [-0.546, 10.979, 21.049], [4.705, 7.481, 21.053], [3.031, 9.266, 18.42], [8.368, 9.17, 18.434], [8.54, 2.236, 20.566], [0.569, 5.731, 20.764], [8.58, 10.983, 22.517], [8.578, 3.984, 22.518], [1.398, 7.333, 15.141], [8.582, 7.481, 22.524], [4.417, 11.038, 18.854], [7.47, 10.333, 13.381], [0.665, 7.426, 16.861], [8.388, 5.785, 18.44], [5.819, 5.732, 20.762], [-0.826, 7.484, 18.867], [1.635, 2.249, 16.88], [8.648, 7.864, 14.38], [3.29, 2.23, 20.568], [6.141, 7.48, 22.581], [3.331, 10.982, 22.526], [7.189, 10.884, 18.414], [5.766, 4.025, 17.34], [7.286, 2.231, 22.15], [-0.846, 2.269, 16.975], [3.331, 7.478, 22.522], [7.29, 9.23, 22.152], [0.574, 9.23, 20.762], [2.037, 5.728, 22.152], [6.138, 3.983, 22.579], [5.821, 9.229, 20.764], [4.701, 3.982, 21.052], [6.14, 10.98, 22.579], [8.261, 2.21, 18.401], [6.886, 2.358, 16.866], [4.702, 10.98, 21.053], [7.195, 4.009, 18.742], [7.137, 7.55, 18.696], [-0.549, 3.981, 21.049], [4.464, 7.419, 18.928], [7.288, 5.731, 22.152], [0.565, 2.23, 20.762], [5.602, 11.135, 17.092], [-0.547, 7.482, 21.052], [4.467, 4.036, 18.909], [3.059, 5.698, 18.45], [3.296, 9.236, 20.571], [3.328, 3.98, 22.521], [0.708, 7.136, 13.248], [1.626, 9.384, 16.921], [6.388, 1.054, 11.624], [1.746, 5.446, 16.881], [8.427, 9.344, 15.175], [7.074, 9.021, 16.481], [4.452, 5.785, 16.898], [8.21, 5.708, 15.091], [4.541, 9.195, 17.058], [5.665, 3.603, 11.913], [5.442, 10.611, 13.41], [6.85, 7.841, 12.944], [3.689, 7.654, 11.995], [10.444, 2.076, 10.429], [3.045, 5.824, 15.047]]}, "run_times": ["melt and quench of 2 cells with the learned potential PET-MAD, 64 runs (159 atoms): 2,550 to 6,234 s each on 4 vCPUs (AMD EPYC, Intel Xeon).", "r²SCAN relaxation, 128 runs (159 atoms): 99 to 938 s each on 16 vCPUs (AMD EPYC, Intel Xeon).", "HSE06 single point, 4 runs (159 atoms): 542 to 815 s each on 16 vCPUs (AMD EPYC, Intel Xeon)."]}